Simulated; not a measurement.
{"formula": "Mn2ZrGe4O12", "space_group": "P4/nbm", "property": "dielectric response", "method": {"name": "r²SCAN+U (U = 1.7 eV on Mn) finite displacements for the vibrations and the Born charges, by forces and Berry phases, and HSE06 perturbation theory for the electronic permittivity, at 0 K, in its magnetic order", "program": "dft", "known_error": "In our tests of this method on magnetic insulators in which HSE06 gave a value, most of them with a U, the electronic permittivity was typically 5% from the measured one (12 crystals, whose mean errors reached 10%), and the static one typically 7% (15, many measured at room temperature, whose mean errors reached 21%)."}, "notes": ["Perturbation theory here doesn't take r²SCAN with spin, so the electronic permittivity is HSE06's, on the same structure.", "The indices and the reflectance, at normal incidence, hold well below the gap and above the vibrations, and the polarisability is by Clausius and Mossotti's relation. A single permittivity is a mean over directions, and the single index and the reflectance follow from the mean electronic permittivity. The principal indices are listed lowest first, and the birefringence is their spread.", "Tensors have x along a and y in the plane of a and b, and a Born tensor is that of the atom at its site's listed position, with a row for each direction of the field. An element's sites are numbered in the structure's order.", "The listed frequencies are harmonic, at Γ and transverse, with each degenerate set given once. Stability away from Γ wasn't calculated.", "The remaining notes are on the crystal's structure and ground state.", "In our tests on oxides of divalent Mn or Ni, the gap in r²SCAN with a U was mostly too narrow, by up to 1.8 eV.", "r²SCAN+U can choose the wrong magnetic order, or give one to a crystal that really has none."], "values": {"static_permittivity": 11.9, "electronic_permittivity": 3.52, "ionic_permittivity": 8.4, "refractive_index": 1.88, "principal_refractive_indices": [1.871, 1.877, 1.877], "birefringence": 0.006, "reflectance_below_the_gap": 0.093, "electronic_polarisability_Å3_per_formula_unit": 24.9, "static_permittivity_tensor": [[11.2, 0, 0], [0, 11.2, 0], [0, 0, 13.4]], "electronic_permittivity_tensor": [[3.52, 0, 0], [0, 3.52, 0], [0, 0, 3.5]], "born_charges_e": [{"site": "Mn", "mean": 2.47, "tensor": [[2.38, 0.56, -0.02], [0.56, 2.38, 0.02], [0.09, -0.09, 2.64]]}, {"site": "Zr", "mean": 5.07, "tensor": [[5.0, 0, 0], [0, 5.0, 0], [0, 0, 5.23]]}, {"site": "Ge", "mean": 3.6, "tensor": [[3.7, 0, 0], [0, 3.8, 0.47], [0, -0.28, 3.29]]}, {"site": "O1", "mean": -1.98, "tensor": [[-2.22, -0.82, -0.22], [-0.82, -2.22, 0.22], [-0.16, 0.16, -1.49]]}, {"site": "O2", "mean": -2.06, "tensor": [[-2.13, -0.15, 0.62], [-0.19, -1.84, -0.21], [0.69, -0.22, -2.22]]}], "infrared_active_frequencies_cm-1": [86, 95, 129, 150, 179, 179, 188, 209, 221, 247, 261, 294, 314, 323, 342, 432, 451, 453, 511, 540, 743, 744, 790, 828], "permittivity_that_each_adds": [0.65, 0.15, 0.5, 0.84, 0.01, 0.0, 0.54, 0.02, 1.13, 0.7, 0.65, 0.01, 1.05, 0.12, 0.02, 0.99, 0.03, 0.0, 0.05, 0.13, 0.45, 0.33, 0.01, 0.03], "other_optical_frequencies_cm-1": [97, 105, 106, 107, 140, 141, 147, 148, 158, 158, 176, 191, 195, 208, 211, 226, 237, 243, 245, 261, 274, 279, 282, 306, 307, 310, 312, 312, 338, 366, 388, 391, 401, 410, 410, 428, 431, 487, 499, 501, 506, 528, 535, 544, 551, 725, 738, 741, 752, 758, 796, 806, 813, 817, 823, 826, 832, 839, 848], "highest_polar_longitudinal_frequency_cm-1": 865}, "structure": {"origin_choice": 2, "cell": {"a": 9.684, "c": 4.866}, "sites": [["Mn", "4e", 0, 0, 0], ["Zr", "2a", 0.25, 0.25, 0], ["Ge", "8l", 0.5165, 0.25, 0.5], ["O", "8m", 0.1264, 0.8736, 0.3361], ["O", "16n", 0.073, 0.1683, 0.2374]], "relaxed_in": "r²SCAN+U (U = 1.7 eV on Mn)", "starting_structure": "a calculated one from the Open Quantum Materials Database"}, "ground_state": {"method": "r²SCAN+U", "program": "dft", "energy_above_hull_meV_per_atom": 0, "magnetic_order": "antiferromagnetic"}, "notes_on_the_results": {"notes": ["Of the 8.40 that the ions add to the mean permittivity, 1.13 comes from the vibration at 221 cm⁻¹ (kinetic energy 59% O and 33% Mn), 1.05 from that at 314 cm⁻¹ (76% O and 17% Zr) and 0.99 from that at 432 cm⁻¹ (86% O). The lowest vibration that adds 0.1 or more is at 86 cm⁻¹ (90% Mn), and adds 0.65. The polar vibrations' mean frequency, weighted by what each adds and taken over inverse squares, is 182 cm⁻¹.", "The lowest optical vibration's kinetic energy is 90% Mn, and the highest one's 91% O.", "The structure's symmetry forbids piezoelectricity.", "For comparison, the crystal was relaxed again and calculated wholly in PBEsol, with a U of 3.9 eV on Mn. Its volume there is 0.1% smaller. Its gap on the k-mesh is then 2.05 eV. That gives a mean electronic permittivity of 4.04 and a static one of 13.9, with the lowest vibration at 78 cm⁻¹. That relaxation, and any run in PBEsol with phonons or Berry phases, count in this record's times, but not in its values."]}, "run_times": {"this_property": ["r²SCAN+U finite-difference Γ-point phonons with their ground state (38 atoms, 32 k-points, spin-polarised): 9.7 min on 16 vCPUs (AMD EPYC).", "r²SCAN+U single point with Berry-phase polarisation, 18 runs (38 atoms, 54 k-points, spin-polarised): 15 s to 2.4 min each on 16 vCPUs, summing to 16 min.", "HSE06 single point (38 atoms, 12 k-points, spin-polarised): 73 s on 16 vCPUs (Intel Xeon).", "HSE06 DFPT permittivity and Born charges with their ground state (38 atoms, 12 k-points, further k-points of its own for the field's response, spin-polarised): 14 min on 32 vCPUs (Intel Xeon).", "PBEsol+U single point (38 atoms, 24 k-points, spin-polarised): 33 s on 4 vCPUs (AMD EPYC).", "PBEsol+U single point (38 atoms, 80 k-points, spin-polarised): 24 s on 16 vCPUs (AMD EPYC).", "PBEsol+U relaxation (38 atoms, 24 k-points, spin-polarised, 5 steps): 20 s on 16 vCPUs (AMD EPYC).", "PBEsol+U single point with band energies, 2 runs (38 atoms, 80 k-points, spin-polarised): 32 s (bands at 25 k-points) and 42 s (bands at 50 k-points) on 16 vCPUs (AMD EPYC).", "PBEsol+U DFPT Γ-point phonons, permittivity and Born charges with their ground state (38 atoms, 32 k-points, further k-points of its own for the field's response, spin-polarised): 5.4 min on 16 vCPUs (AMD EPYC).", "Together these used 17 vCPU-hours."]}}